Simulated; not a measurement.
{"formula": "Tl2CuVCl6", "space_group": "P-3m1", "property": "orbital make-up of the electronic states", "method": {"name": "r²SCAN+U+rVV10 (U = 1 eV on V), with Löwdin's projections of the states", "program": "our DFT code", "known_error": "In our tests on eleven compounds of Cr to Ni, VASP's U, which acts on other orbitals than our DFT code's, gave the d states 1 to 9 points more of the valence edge, in one made the lowest empty state another band's, and moved the d states' centre up by up to 0.4 eV and the anion's p down by up to 0.6 in the five where those were compared, while another choice of orbitals often changes a share by 10 to 60% of itself."}, "notes": ["Our DFT code projects the states on free atoms' orbitals, made orthogonal by Löwdin's method, and our own script averages over energy, so counts and shares are approximate.", "A shell's centre is the mean energy of the middle 80% of its filled states, over all its element's atoms, and its marks are the means around their 10% and 90% points. Its count includes its share of the bonds, so a formally empty shell has one too.", "Energies are from the valence-band top, and states are counted down to −12 eV, or −17 for Tl 6s, Tl 6p, V 3d and Cl 3p. A shell may have gaps between its marks, so its centre is a mean and needn't be a level. Weight in a distant band can pull a mark far out, and the centre too.", "The U lowers the filled states of the shell that it acts on and raises the empty ones, so these figures depend on its size.", "The shares of the highest filled and the lowest empty state are means over any states that are degenerate with them. Those within 0.3 eV can differ, since a flatter band nearby can outweigh that state.", "The rest of the states lies in shells that aren't named, such as most elements' outer s, or in no orbital, as between the atoms. Most metals' empty p shells aren't projected on, so their neighbours' counts and shares take in part of that weight.", "These states are calculated without spin–orbit coupling, which would split Tl 6p.", "The remaining notes are on the crystal's structure and ground state.", "r²SCAN binds monovalent Cu in halides too weakly against divalent Cu and the metal, by 0.3 to 0.5 eV for each Cu atom in our tests against measurement. So it makes the real CuCl, CuBr and CuI unstable, and halides with less Cu too stable.", "In our tests on five chlorides and bromides, the gap in r²SCAN with a U was up to 1.5 eV too narrow.", "r²SCAN+U+rVV10 can choose the wrong magnetic order, or give one to a crystal that really has none."], "caution": "The crystal's structure or ground state is in some doubt; see the notes after the results.", "structure": {"cell": {"a": 6.876, "c": 5.762}, "sites": [["Tl", "2d", "1/3", "2/3", 0.2667], ["Cu", "1a", 0, 0, 0], ["V", "1b", 0, 0, 0.5], ["Cl", "6i", 0.1652, 0.8348, 0.7381]], "relaxed_in": "r²SCAN+U+rVV10 (U = 1 eV on V)", "starting_structure": "a calculated one, made by putting other elements into a structure from the Materials Project or the Crystallography Open Database and relaxing it with the learned potential PET-OMat"}, "values": {"filled_shells": {"Tl 6s": {"electrons_per_atom": 2.0, "centre_eV": -4.52, "lower_mark_eV": -6.1, "upper_mark_eV": -2.4}, "Tl 6p": {"electrons_per_atom": 0.7, "centre_eV": null, "lower_mark_eV": null, "upper_mark_eV": -1.8}, "Cu 3d": {"electrons_per_atom": 9.7, "centre_eV": -0.99, "lower_mark_eV": -3.3, "upper_mark_eV": -0.1}, "V 3d": {"electrons_per_atom": 3.5, "centre_eV": -2.81, "lower_mark_eV": -6.2, "upper_mark_eV": -1.1}, "Cl 3p": {"electrons_per_atom": 5.5, "centre_eV": -3.7, "lower_mark_eV": -5.5, "upper_mark_eV": -2.0}}, "shares_within_0.3_eV_of_the_valence_band_top_percent": {"Cu 3d": 70, "Cl 3p": 25, "Tl 6p": 2, "V 3d": 2, "the rest": 2}, "shares_within_0.3_eV_of_the_conduction_band_bottom_percent": {"V 3d": 77, "Cl 3p": 13, "Cu 3d": 8, "Tl 6p": 2, "the rest": 1}, "shares_of_the_highest_filled_state_percent": {"Cu 3d": 64, "Cl 3p": 30, "V 3d": 5, "Tl 6p": 1, "the rest": 1}, "shares_of_the_lowest_empty_state_percent": {"V 3d": 81, "Cl 3p": 13, "Tl 6p": 3, "Tl 6s": 1, "the rest": 2}, "other_spins_edge_below_the_valence_band_top_eV": 0.11, "other_spins_edge_above_the_conduction_band_bottom_eV": 1.36, "top_and_bottom_have_opposite_spins": false}, "ground_state": {"method": "r²SCAN+U+rVV10", "program": "our DFT code", "energy_above_hull_meV_per_atom": 8, "magnetic_order": "ferromagnetic", "kind_of_order_is_decided_in_this_method": false}, "notes_on_the_results": {"notes": ["Part of Tl 6p lies far down, among the s bands, which pull its lower mark down to −16.1 eV, and can pull its centre too, which comes out at −6.69 eV, so neither is given as a value.", "The remaining notes are on the crystal's structure and ground state.", "The magnetic order is undecided, since the lowest states are too close to rank with confidence.", "The gap depends on the order: in r²SCAN+U+rVV10 and on the same k-points, another state, with opposed spins and no net moment, has a gap that is 0.09 eV wider.", "The electrons with a U may settle in several states, and this is the lowest that a search found in this cell."]}, "run_times": {"this_property": ["Our DFT code, r²SCAN+U+rVV10 single point with density of states (10 atoms, 5×5×5 k-mesh, 10×10×10 k-mesh for the density of states, spin-polarised): 51 s on 16 vCPUs (Intel Xeon)."]}}